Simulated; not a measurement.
{"formula": "Sr2Cu4Sn3Ge", "space_group": "P-4m2", "property": "orbital make-up of the electronic states", "method": {"name": "r²SCAN, with Löwdin's projections of the states", "program": "our DFT code", "known_error": "In our tests on 61 crystals, our DFT code and VASP agreed within 0.05 eV on a centre and 1 point on a share nine times in ten, but another choice of orbitals often changes a share by 10 to 60% of itself, and typically moves a centre by 0.1 eV, or by 0.3 for an early metal's d and 0.7 for a metal's p."}, "notes": ["Our DFT code projects the states on free atoms' orbitals, made orthogonal by Löwdin's method, and our own script averages over energy, so counts and shares are approximate.", "A shell's centre is the mean energy of the middle 80% of its filled states, over all its element's atoms, and its marks are the means around their 10% and 90% points. Its count includes its share of the bonds, so a formally empty shell has one too.", "Energies are from the Fermi level, and states are counted down to −12 eV, or −17 for Sn 5s, Sn 5p, Ge 4s and Ge 4p. A shell may have gaps between its marks, so its centre is a mean and needn't be a level. Weight in a distant band can pull a mark far out, and the centre too.", "Densities of states are of both spins, and are converged to about 5%, except beside narrow peaks and in dips. Those at the Fermi level are averaged over about 0.1 eV, so beside a steep edge they take in its tail.", "The rest of the states lies in shells that aren't named, such as most elements' outer s, or in no orbital, as between the atoms. Most metals' empty p shells aren't projected on, so their neighbours' counts and shares take in part of that weight.", "The empty d shell of Sr is projected on for the shares, and not for the counts.", "The d shell of Sr is wide enough to take in part of the neighbours' states, so its weight at the Fermi level can be too high.", "These states are calculated without spin–orbit coupling, which would split Sn 5p."], "values": {"filled_shells": {"Cu 3d": {"electrons_per_atom": 9.7, "centre_eV": -3.19, "lower_mark_eV": -3.9, "upper_mark_eV": -2.4}, "Sn 5s": {"electrons_per_atom": 1.6, "centre_eV": -7.41, "lower_mark_eV": -9.2, "upper_mark_eV": -2.5}, "Sn 5p": {"electrons_per_atom": 3.4, "centre_eV": -2.54, "lower_mark_eV": -5.2, "upper_mark_eV": -0.5}, "Ge 4s": {"electrons_per_atom": 1.7, "centre_eV": -8.16, "lower_mark_eV": -10.4, "upper_mark_eV": -2.3}, "Ge 4p": {"electrons_per_atom": 3.2, "centre_eV": -2.85, "lower_mark_eV": -6.5, "upper_mark_eV": -0.6}}, "states_at_the_fermi_level_per_eV_per_atom": 0.39, "mean_states_per_eV_per_atom_in_ranges_from_the_fermi_level": {"−1.5 to 0 eV": 0.48, "−0.3 to 0 eV": 0.41, "0 to 0.3 eV": 0.39, "0 to 1.5 eV": 0.3}, "shares_at_the_fermi_level_percent": {"Sn 5p": 42, "Sr 4d": 20, "Cu 3d": 13, "Ge 4p": 11, "Sn 5s": 4, "Ge 4s": 2, "the rest": 9}, "states_at_the_fermi_level_per_eV_per_atom_of_its_element": {"Sr 4d": 0.38, "Cu 3d": 0.12, "Sn 5s": 0.05, "Sn 5p": 0.54, "Ge 4s": 0.09, "Ge 4p": 0.41}}, "structure": {"cell": {"a": 4.468, "c": 10.643}, "sites": [["Sr", "2g", 0, 0.5, 0.2488], ["Cu", "1a", 0, 0, 0], ["Cu", "1b", 0.5, 0.5, 0], ["Cu", "2g", 0, 0.5, 0.6258], ["Sn", "1c", 0.5, 0.5, 0.5], ["Sn", "2g", 0, 0.5, 0.8723], ["Ge", "1d", 0, 0, 0.5]], "relaxed_in": "r²SCAN", "starting_structure": "a calculated one from the Alexandria database"}, "ground_state": {"method": "r²SCAN", "program": "our DFT code", "energy_above_hull_meV_per_atom": 51, "magnetic_order": "none"}, "notes_on_the_results": {"notes": ["Within 1.5 eV of the Fermi level the density of states, per eV and atom and averaged over about 0.1 eV, is highest (0.57) at −1.10 eV. Within 1.5 eV of the Fermi level it is lowest (0.19) at the upper end of that range."]}, "run_times": {"this_property": ["Our DFT code, r²SCAN single point with density of states, 2 runs (10 atoms, 256 k-points, 1,575-point k-mesh for the density of states): 40 to 43 s each on 16 vCPUs (AMD EPYC).", "Of these, the runs added for the analysis of the shells (methods run: r²SCAN) used 11 vCPU-minutes.", "Of these, the runs added for the analysis of the Fermi level (methods run: r²SCAN) used 11 vCPU-minutes.", "A calculation may also rest on runs that weren't added for it."]}}